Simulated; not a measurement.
{"title": "The residual resistivity of Ru (hcp) with Si on sites of Ru, 6.2 for each 100 of all its sites", "composition, at.%": {"Ru": 93.8, "Si": 6.2}, "the perfect crystal": "Ru (hcp), P6_3/mmc (194)", "series": ["The residual resistivity of Ru (hcp) with Si on sites of Ru", "The residual resistivity of Ru (hcp) with defects, about 6 for each 100 of all the crystal's sites", "The residual resistivity of metals with Si on sites of the host, about 6 for each 100 of all the crystal's sites"], "method": "The Kubo–Greenwood formula, summed by our own script on the levels and velocities of plane-wave PAW DFT in VASP 6.6.1, in r²SCAN, PBEsol and LDA, all on structures that PBEsol relaxed at 400 eV on 2×2×2 k-points. Each method has one self-consistent run on each cell, on 8 other inequivalent k-points, at 400 eV, with a Gaussian smearing of 0.1 eV and the PBE PAW datasets Si and Ru. The runs have no spin, and no moments were tried. A periodic cell conducts perfectly by itself, so each one's conductivity, as a mean over directions, was summed with an added scattering rate η of 0.1 to 0.5 eV (a Lorentzian's half width), and fitted to 1/(ρ + aη) + cη. The result is the cells' mean ρ, and the extrapolation is our own. The atoms are at rest, so it leaves out phonons, as well as grain boundaries, surfaces, spin–orbit coupling and localisation beyond the cell.", "structures found by": "Three supercells of different shapes each had 192 Ru sites. In each, 12 random Ru atoms were replaced by Si. Each cell was shaken and relaxed on the learned potential PET-MAD, and PBEsol then relaxed its atoms and its cell. The disorder is frozen in, and wasn't annealed. We didn't calculate whether the crystal would hold so much, or would hold it in this form, so a real film may instead have other defects, clusters or a second phase.", "our tests": "We compared about 680 of our results with about 3 defects for each 100 sites, in PBEsol, with the dilute limit by another method and program, which they needn't match exactly. In hosts with ample carriers, about 530 defects with no spin gave a median of 0.99 times that limit, with four fifths between 0.78 and 1.22 times, and all between 0.3 and 2.5. Another 70 weak scatterers, whose limit is under 5 µΩ·cm, gave 0.8 to 2.3 times, and 34 that were run with spin 0.2 to 1.9. In semimetals and other hosts with few carriers, 46 gave 0.1 to 3.3 times. That leaves out the cases that we call unresolved and ten whose guests lay in another place, and no larger amount was compared. The functionals share these errors, so their spread is no bound on them.", "lab check": "This method narrowly passed its lab check on crystals. r²SCAN (or PBEsol, for three with moments) was off by a factor of 1.32 on average, where our limit for passing is 1.35, against the measured residual resistivities of 21 crystals with 2 to 26% of vacancies or solutes. It gave 0.6 to 1.3 times the measured value, but 3.5 times for one nitride whose perfect crystal is unstable. It put in the right order all ten pairs that differ only in amount, and whose measured values differ by over 20%. None had interstitials or exchanged atoms, and none was of NiAl, TiN, Ru, Mo, Rh or Ir.", "results": {"r²SCAN": {"the residual resistivity, in µΩ·cm": 48.1, "the same from each cell alone, µΩ·cm": [47.0, 50.8, 46.6], "the same from η of 0.2 to 0.6 eV, µΩ·cm": 48.6, "the same for the perfect crystal, which should give zero, µΩ·cm": 0.3, "states at the Fermi level, per eV and atom": 0.77, "the perfect crystal's states there": 0.83}, "PBEsol": {"the residual resistivity, in µΩ·cm": 48.2, "the same from each cell alone, µΩ·cm": [46.9, 50.8, 46.8], "the same from η of 0.2 to 0.6 eV, µΩ·cm": 48.7, "the same for the perfect crystal, which should give zero, µΩ·cm": 0.3, "states at the Fermi level, per eV and atom": 0.8, "the perfect crystal's states there": 0.85}, "LDA": {"the residual resistivity, in µΩ·cm": 47.5, "the same from each cell alone, µΩ·cm": [46.4, 50.0, 46.0], "the same from η of 0.2 to 0.6 eV, µΩ·cm": 48.0, "the same for the perfect crystal, which should give zero, µΩ·cm": 0.3, "states at the Fermi level, per eV and atom": 0.8, "the perfect crystal's states there": 0.86}}, "the methods' range, as % of their mean": 1, "the resistivity over the number of defects for each 100 of all the sites, µΩ·cm": {"r²SCAN": 7.7, "PBEsol": 7.7, "LDA": 7.6}, "each element's rough share of the states at the Fermi level within the atoms' spheres, in r²SCAN, %": {"Ru": 100, "Si": 0}, "the relaxed cells, in PBEsol": {"density, g/cm³": 12.1, "the perfect crystal's density, g/cm³": 12.7, "swelling over the perfect crystal with as many sites, % by volume (unsure by 0.5 points or more)": -0.3, "the largest principal strain of any cell against the perfect crystal, at equal volumes, % (unsure by up to 2 points)": 0.3, "rms move of the atoms from their sites, Å": 0.03, "shortest and typical distance from an atom of the first element to the nearest of the second, Å": {"Si–Si": [2.76, 3.61], "Si–Ru": [2.53, 2.6], "Ru–Ru": [2.56, 2.6]}}, "the first cell": {"vectors, Å": [[5.363, -9.277, -8.475], [10.72, -0.012, 8.485], [-5.355, -9.289, 8.493]], "atoms, Å": [["Si", 0.01, -12.37, 5.32], ["Si", 5.35, -12.46, 1.15], ["Si", 5.35, -10.82, -1.13], ["Si", 4.02, -10.08, 9.54], ["Si", 5.33, -6.17, -1.03], ["Si", 9.4, -10.11, 1.15], ["Si", 9.41, -8.45, -1.13], ["Si", 2.71, -15.43, -1.06], ["Si", 6.7, -3.88, 3.18], ["Si", 1.35, -8.59, -1.06], ["Si", 10.67, -6.12, 7.44], ["Si", -1.34, -3.87, 3.19], ["Ru", 1.36, -14.7, 1.08], ["Ru", 2.69, -15.47, 3.17], ["Ru", 0.01, -12.38, 1.1], ["Ru", 1.33, -13.15, 3.2], ["Ru", 1.34, -13.16, 7.47], ["Ru", -1.35, -10.05, 5.31], ["Ru", -0.01, -10.84, 7.44], ["Ru", -2.67, -7.74, 5.29], ["Ru", -1.33, -8.51, 7.44], ["Ru", 2.68, -17.0, 1.09], ["Ru", 4.03, -17.81, 3.22], ["Ru", 4.02, -14.71, 5.34], ["Ru", 5.35, -15.47, 7.44], ["Ru", 2.67, -12.36, 1.07], ["Ru", 4.02, -13.16, 3.24], ["Ru", 2.68, -12.37, 5.31], ["Ru", 4.02, -13.17, 7.44], ["Ru", 1.35, -10.05, 1.09], ["Ru", 2.69, -10.83, 3.2], ["Ru", 1.35, -10.06, 5.31], ["Ru", 2.68, -10.85, 7.41], ["Ru", 1.34, -10.06, 9.56], ["Ru", 2.68, -10.83, 11.67], ["Ru", 0.01, -7.73, 1.09], ["Ru", 1.34, -8.5, 3.18], ["Ru", 0.0, -7.73, 5.32], ["Ru", 1.34, -8.52, 7.41], ["Ru", 0.01, -7.74, 9.55], ["Ru", 1.35, -8.53, 11.67], ["Ru", -1.33, -5.41, 5.32], ["Ru", 0.01, -6.19, 7.43], ["Ru", 4.03, -14.72, 1.08], ["Ru", 5.36, -15.47, 3.2], ["Ru", 2.7, -12.38, -3.16], ["Ru", 4.03, -13.08, -1.05], ["Ru", 6.71, -14.71, 5.32], ["Ru", 8.06, -15.48, 7.44], ["Ru", 6.7, -13.16, 3.22], ["Ru", 5.35, -12.39, 5.3], ["Ru", 6.7, -13.17, 7.44], ["Ru", 5.36, -12.41, 9.55], ["Ru", 6.69, -13.16, 11.67], ["Ru", 4.03, -10.05, -3.2], ["Ru", 4.05, -10.09, 1.09], ["Ru", 5.36, -10.85, 3.22], ["Ru", 4.02, -10.06, 5.34], ["Ru", 5.35, -10.84, 7.43], ["Ru", 5.35, -10.84, 11.69], ["Ru", 2.68, -7.73, -3.19], ["Ru", 4.05, -8.5, -1.06], ["Ru", 2.68, -7.77, 1.07], ["Ru", 4.03, -8.51, 3.2], ["Ru", 2.68, -7.75, 5.3], ["Ru", 4.02, -8.52, 7.43], ["Ru", 2.66, -7.73, 9.55], ["Ru", 4.02, -8.55, 11.68], ["Ru", 8.04, -17.03, 5.31], ["Ru", 9.37, -17.8, 7.43], ["Ru", 1.33, -5.43, 1.06], ["Ru", 2.68, -6.2, 3.2], ["Ru", 1.34, -5.41, 5.3], ["Ru", 2.66, -6.18, 7.42], ["Ru", 6.72, -14.72, 1.07], ["Ru", 8.04, -15.47, 3.2], ["Ru", 0.0, -3.1, 1.06], ["Ru", 1.38, -3.88, 3.18], ["Ru", 5.38, -12.38, -3.19], ["Ru", 6.69, -13.08, -1.02], ["Ru", 9.38, -14.7, 9.55], ["Ru", 0.01, -15.48, 3.21], ["Ru", 8.05, -12.39, 5.33], ["Ru", 9.39, -13.15, 7.43], ["Ru", 8.04, -12.39, 9.56], ["Ru", -1.33, -13.15, 3.18], ["Ru", 6.66, -10.11, 1.05], ["Ru", 8.04, -10.84, 3.22], ["Ru", 6.71, -10.06, 5.33], ["Ru", 8.05, -10.83, 7.44], ["Ru", 6.71, -10.06, 9.56], ["Ru", 8.04, -10.84, 11.68], ["Ru", 6.71, -10.06, 13.79], ["Ru", -2.68, -10.86, 7.43], ["Ru", 5.37, -7.72, -3.2], ["Ru", 6.67, -8.5, -1.06], ["Ru", 5.37, -7.74, 1.09], ["Ru", 6.71, -8.53, 3.19], ["Ru", 5.37, -7.74, 5.3], ["Ru", 6.72, -8.51, 7.43], ["Ru", 5.38, -7.75, 9.56], ["Ru", 6.71, -8.51, 11.67], ["Ru", 5.36, -7.75, 13.8], ["Ru", -4.02, -8.51, 7.42], ["Ru", 4.03, -5.44, -3.19], ["Ru", 4.03, -5.43, 1.07], ["Ru", 5.35, -6.19, 3.17], ["Ru", 4.02, -5.42, 5.32], ["Ru", 5.38, -6.2, 7.42], ["Ru", 4.02, -5.43, 9.53], ["Ru", 5.36, -6.21, 11.68], ["Ru", 9.38, -14.71, 5.32], ["Ru", 10.72, -15.49, 7.46], ["Ru", -2.68, -12.37, 5.31], ["Ru", 4.01, -3.87, -1.05], ["Ru", 2.68, -3.1, 1.07], ["Ru", 4.0, -3.88, 3.2], ["Ru", 2.69, -3.08, 5.32], ["Ru", 4.02, -3.87, 7.43], ["Ru", 8.07, -12.38, 1.09], ["Ru", 9.41, -13.16, 3.2], ["Ru", 1.35, -0.77, 1.06], ["Ru", 2.68, -1.55, 3.15], ["Ru", 6.71, -10.05, -3.2], ["Ru", 8.06, -10.78, -1.03], ["Ru", 0.0, -17.02, 1.08], ["Ru", 6.69, -8.52, -5.32], ["Ru", 10.73, -12.39, 5.33], ["Ru", 1.36, -13.14, -1.05], ["Ru", 10.72, -10.85, 3.21], ["Ru", 9.39, -10.07, 5.3], ["Ru", 10.73, -10.86, 7.44], ["Ru", 9.37, -10.07, 9.54], ["Ru", 0.0, -10.84, 3.19], ["Ru", 8.03, -7.72, -3.21], ["Ru", 8.07, -7.84, 1.05], ["Ru", 9.37, -8.52, 3.22], ["Ru", 8.04, -7.74, 5.31], ["Ru", 9.41, -8.5, 7.43], ["Ru", 8.05, -7.75, 9.55], ["Ru", -1.33, -8.51, 3.19], ["Ru", 1.33, -14.72, 5.31], ["Ru", 8.04, -6.22, -1.06], ["Ru", 6.71, -5.43, 1.07], ["Ru", 8.06, -6.22, 3.18], ["Ru", 6.71, -5.41, 5.32], ["Ru", 8.02, -6.2, 7.44], ["Ru", 6.68, -5.43, 9.55], ["Ru", 8.03, -6.2, 11.7], ["Ru", 12.07, -14.72, 5.32], ["Ru", 5.37, -3.11, 1.04], ["Ru", 5.37, -3.1, 5.3], ["Ru", 6.69, -3.86, 7.41], ["Ru", 10.71, -12.4, 1.07], ["Ru", 12.06, -13.17, 3.18], ["Ru", -1.32, -10.07, 9.56], ["Ru", 5.37, -1.54, 3.18], ["Ru", 9.39, -10.05, -3.19], ["Ru", 10.69, -10.79, -1.03], ["Ru", 12.08, -10.07, 5.3], ["Ru", 2.71, -10.82, -1.04], ["Ru", 10.72, -7.77, 1.07], ["Ru", 12.07, -8.54, 3.21], ["Ru", 10.75, -7.73, 5.33], ["Ru", 9.38, -5.44, 1.07], ["Ru", 10.72, -6.21, 3.21], ["Ru", 9.38, -5.42, 5.28], ["Ru", 9.38, -5.41, 9.55], ["Ru", 0.01, -6.18, 3.19], ["Ru", 2.69, -12.41, 9.56], ["Ru", 9.38, -3.89, 3.18], ["Ru", 8.04, -3.11, 5.32], ["Ru", 9.39, -3.85, 7.44], ["Ru", 8.04, -3.11, 9.53], ["Ru", 6.7, -0.78, 5.31], ["Ru", 8.04, -1.56, 7.42], ["Ru", 12.08, -10.06, 1.07], ["Ru", 13.41, -10.84, 3.19], ["Ru", 5.37, -17.02, 5.28], ["Ru", 12.08, -8.52, -1.06], ["Ru", 13.4, -7.74, 1.08], ["Ru", 4.02, -8.5, -5.31], ["Ru", 6.69, -14.72, 9.57], ["Ru", 13.4, -6.19, 3.18], ["Ru", 12.05, -5.43, 5.31], ["Ru", 2.66, -6.24, -1.05], ["Ru", 10.73, -3.1, 5.3], ["Ru", 1.33, -3.86, -1.06], ["Ru", 4.02, -10.08, 13.78], ["Ru", 10.73, -1.53, 7.43], ["Ru", 14.72, -10.06, 1.07], ["Ru", 5.36, -10.81, -5.28]]}, "run_times": ["relaxations with the learned potential PET-MAD, and not DFT, 4 runs (192 atoms): 35 to 37 s each on 4 vCPUs (AMD EPYC).", "PBEsol relaxation, in VASP, 4 runs (192 atoms): 1,174 to 3,210 s each on 32 vCPUs (AMD EPYC).", "r²SCAN single point with optical matrix elements, in VASP, 6 runs (192 atoms): 1,785 to 3,545 s each on 32 vCPUs (AMD EPYC, Intel Xeon).", "PBEsol single point with optical matrix elements, in VASP, 6 runs (192 atoms): 1,512 to 3,399 s each on 32 vCPUs (AMD EPYC, Intel Xeon).", "LDA single point with optical matrix elements, in VASP, 6 runs (192 atoms): 1,257 to 3,692 s each on 32 vCPUs (AMD EPYC, Intel Xeon)."]}